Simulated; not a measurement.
{"formula": "InGa3N4", "space_group": "Cm", "property": "point defect", "of": {"defect": "Sn on In's site"}, "method": {"name": "r²SCAN supercell at one k-point, searched from several starting structures in PBEsol, corrected for its size, and set against HSE06's band edges", "program": "VASP 6.6.1, with our DFT code for the band edges and the permittivity, and pydefect 0.10.1 for the correction", "known_error": "Twenty donors' levels were 0.15 eV from measured ones on average, but the seven deeper than 0.1 eV were 0.4 off and the worst 1.4; formation energies were 0.5 eV off for Schottky and Frenkel pairs, nearly all in halides, and a like calculation of neutral oxygen vacancies was 0.8 eV off."}, "notes": ["Charges from +1 to −1 were calculated, in a supercell of 72 atoms whose images lie 9.8 Å apart. There, at one mean-value k-point, away from Γ, VASP relaxed eight defect structures with PBEsol, and then, with r²SCAN, the best at each charge that the defect held. A relaxation stops, often at its first step in the second functional, once it is predicted to gain under 4 meV more in the first or 8 meV in the second, and that gain is counted. One that runs out of steps may have up to 50 meV left. The size correction (after Kumagai and Oba) uses a static permittivity of 10.6 to 11.5 by axis.", "A DX centre isn't ruled out, since the search has missed that deep state of charge −1 in other such donors. Only the nearest neighbours are listed, so longer bonds may be left out.", "The remaining notes are on the crystal's structure and ground state.", "The gap in r²SCAN is typically 20 to 30% too narrow, by our tests."], "caution": "Some of these results are doubtful; see the notes after them.", "structure": {"cell": {"a": 12.063, "b": 3.266, "c": 5.681, "beta": 117.8}, "sites": [["In", "2a", 0, 0, 0], ["Ga", "2a", 0.2459, 0, 0.5812], ["Ga", "2a", 0.4981, 0, 0.5038], ["Ga", "2a", 0.7542, 0, 0.0913], ["N", "2a", 0.1994, 0, 0.1997], ["N", "2a", 0.4265, 0, 0.7427], ["N", "2a", 0.6864, 0, 0.6925], ["N", "2a", 0.9374, 0, 0.2919]], "relaxed_in": "r²SCAN", "starting_structure": "an ordered model of a disordered alloy, made by putting other elements into a structure from the Materials Project or the Crystallography Open Database and relaxing it with the learned potential PET-OMat"}, "values": {"host_band_gap_eV": 2.18, "stable_charges": [1, 0], "transition_levels": [{"charges": "+1/0", "above_valence_band_eV": 2.16, "below_conduction_band_eV": 0.02, "kind": "shallow donor"}], "formation_energy_with_fermi_level_at_valence_band_top_eV": {"+1": -1.55, "0": 0.61}, "formation_energy_with_fermi_level_in_mid_gap_eV": -0.46, "growth_for_these_energies": {"chemical_potentials_from_elements_at_0_K_eV": {"Sn": 0.0, "In": 0.0}, "in_equilibrium_with": ["the phases into which the crystal would decompose, in its place", "elemental In", "elemental Sn", "solid GaN from the Materials Project"]}}, "ground_state": {"method": "r²SCAN", "program": "our DFT code", "energy_above_hull_meV_per_atom": 55, "magnetic_order": "none"}, "notes_on_the_results": {"notes": ["Aligned by the mean electrostatic potential, HSE06's valence-band top lies 0.54 eV below r²SCAN's, and its conduction-band bottom 0.25 eV above r²SCAN's, whose gap is 1.39 eV with the supercell's settings. Unless it is said below, a deep level stays put while those edges move, so its depth changes by that edge's shift.", "The level (+1/0) is shallow: no deeper state of its electron was found by a search that began in PBEsol, and a hydrogen-like model with a calculated band mass of 0.15 free-electron masses binds it by roughly 0.018 eV.", "At a charge of +1, it has 4 N at 2.04 to 2.07 Å, where In had 4 N at 2.09 to 2.13 Å.", "By these energies the crystal can't form from N₂ at 1000 K and 1 bar (−1.03 eV for N), so, of the growths that its competing phases allow, the one that needs the least of that gas is taken, whether or not it is the best. These energies put the crystal 55 meV per atom above its competing phases of other formulas, so it is taken as level with them, which narrows the chemical potentials' range or fixes them.", "With the Fermi level less than 1.55 eV above the valence-band top its energy is below zero, so it would form until it had pushed the Fermi level back. No growth is in equilibrium with so unstable a crystal. Its own atoms' chemical potentials are on average 0.06 eV higher than those that are used, and one element's may be several times that, which would shift the formation energies, but not the levels."]}, "run_times": {"this_property": ["Our DFT code, r²SCAN single point (8 atoms, 96 k-points): 4 s on 4 vCPUs (AMD EPYC).", "Our DFT code, HSE06 single point with band energies (8 atoms, 225 k-points, bands at 1 k-point): 77 s on 16 vCPUs (AMD EPYC).", "Our DFT code, r²SCAN single point with band energies (8 atoms, 225 k-points, bands at 4 k-points): 9 s on 4 vCPUs (AMD EPYC).", "Our DFT code, r²SCAN DFPT Γ-point phonons, permittivity and Born charges with their ground state (8 atoms, 240 k-points, 1,080-point k-mesh for the density and further k-points of its own for the field's response): 61 s on 16 vCPUs (AMD EPYC).", "pydefect, finite-size charge corrections, 7 runs: 2 to 3 s each on 4 vCPUs, summing to 15 s.", "Its runs, timed or not, include those on the perfect crystal, and any on an element, but not those behind its hull of competing phases."]}}